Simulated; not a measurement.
{"subject": "Segregation of Zn to the coincidence interface of Cu(111) with N-terminated wurtzite AlN(000-1)", "series": ["Guests at the coincidence interface of Cu(111) with N-terminated wurtzite AlN(000-1), in which the guest changes", "Zn at the interfaces of Cu (fcc), in which the other material or the faces that meet changes"], "method": "Plane-wave PAW r²SCAN, at a cutoff of 510 eV, with no spin–orbit coupling, zero-point energy or entropy. The periodic cell has 160 sites and one guest for every 0.72 nm² of the interface, 9.1 Å from its images. Its size is fixed, and its second interface, whose atoms are held, is 14.5 Å away across the Cu. The learned potential PET-MAD proposed forms at the interface from 24 starts. r²SCAN relaxed 7 of those forms, mostly the likeliest to be lowest. The perfect crystal, in a cell of 108 sites, was searched likewise. The starts had the guest both on sites and in holes, and an atom that it replaces goes to the perfect crystal. A guest beside a vacancy wasn't tried, and a large one may lie lower there. Nor was it tried on the sites of the AlN or inside that, where it may lie lower. Relaxations ran to 0.015 eV/Å, looser than the program's default, on 6 k-points with a Gaussian smearing of 0.25 eV. Each energy is a single point on 34 k-points, at a smearing of 0.15 eV, with a search for lower electronic states, extrapolated to no smearing. In those the program solves a few k-points and interpolates to the rest, which isn't its default, and the search's trials take a coarser mesh. The other cells' meshes are about as dense. The other methods are such single points on r²SCAN's lowest structures, scaled to their own volume of Cu: PBEsol (480 eV, lengths × 0.9964) and RPBE (480 eV, lengths × 1.0269). Neighbours are an element's atoms up to 1.25 times as far as its nearest. A segregation energy is a form's energy less that of the guest's lowest form in the perfect crystal, so a negative one means that the interface binds it. Whether the guest would dissolve or precipitate isn't tested.", "known_errors": "In our tests on 6 cases at interfaces, twice the area moved the lowest segregation energy by 0.04 eV on average (8% of the mean size, and at most 0.11 eV), and the change in the work of separation by 0.07 eV on average (8% of the mean size, and at most 0.18 eV). Harder searches on other potentials found a form over 0.05 eV lower, in the bulk or at the interface, in none of 20 random cases, and on the faces in 4 of 20. None of those tests had a compound wire or SiO2. ", "lab_check": "Too few measurements could be compared to pass or fail our segregation energies at interfaces. Against the only one, a loosely measured enthalpy at Al's interface with Al₂O₃, r²SCAN bound the guest too weakly, by 57% of the measured size.", "clean_interface": {"method": "r²SCAN", "surface_cells_of_wire_and_partner": [13, 9], "angle_between_their_shortest_lattice_vectors_deg": 13.9, "wire_strain_percent": 0, "partner_principal_strains_percent": [-2.2, -2.2], "wire_thickness_A": 14.5, "partner_thickness_A": 10.3, "wire_atoms_in_a_full_layer": 13, "wire_atoms_added_at_the_interface": -3, "wires_outer_layers": [{"atoms": 10, "spacing_from_the_partners_first_layer_A": 1.85}], "pairs_across_the_interface": {"Cu-Al": {"shortest_A": 2.76, "within_3.04_A": {"pairs_per_nm2": 25.0, "mean_A": 2.9}}, "Cu-N": {"shortest_A": 1.92, "within_2.44_A": {"pairs_per_nm2": 16.7, "mean_A": 2.06}}}, "work_of_separation_J_m2": 4.02, "parted_face": "The faces keep the interface's own arrangement or number of atoms, so they aren't both perfect.", "work_of_adhesion_against_a_perfect_face_J_m2": 3.29, "work_of_parting_one_layer_within_the_wire_J_m2": 3.4, "found_by": "learned potentials' searches over translations and the number of the wire's atoms, with the lowest forms relaxed in r²SCAN. The orientation and termination were chosen, and the interface was kept sharp."}, "in_the_perfect_crystal": [{"form": "in place of Cu", "r²SCAN": {"site_without_the_guest": {"neighbours": "12 Cu at a mean 2.53 Å", "Voronoi_volume_A3": 11.4}, "guest_to_neighbours_A": {"Cu": [2.54, 2.54, 2.54, 2.54, 2.54, 2.54, 2.54, 2.54, 2.54, 2.54, 2.54, 2.54]}, "guest_Voronoi_volume_A3": 11.6, "largest_move_of_the_host_A": 0.02, "guest_Bader_charge_e": 0.24}}], "at_the_interface": [{"form": "in place of Cu, 1.0 Å from the plane (the roomiest site)", "such_places_per_nm2": 4.17, "r²SCAN": {"site_without_the_guest": {"neighbours": "1 N at a mean 1.92 Å and 7 Cu at a mean 2.64 Å", "Voronoi_volume_A3": 14.1}, "guest_to_neighbours_A": {"N": [1.91], "Cu": [2.4, 2.5, 2.54, 2.74, 2.76, 2.91]}, "guest_Voronoi_volume_A3": 14.6, "largest_move_of_the_host_A": 0.13, "guest_Bader_charge_e": 0.59, "segregation_energy_eV": -0.54}}, {"form": "in place of Cu, 0.8 Å from the plane", "such_places_per_nm2": 1.39, "r²SCAN": {"site_without_the_guest": {"neighbours": "3 N at a mean 2.41 Å, 6 Cu at a mean 2.50 Å and 3 Al at a mean 2.88 Å", "Voronoi_volume_A3": 13.0}, "guest_to_neighbours_A": {"N": [2.33, 2.34, 2.34], "Cu": [2.47, 2.47, 2.47, 2.62, 2.62, 2.62], "Al": [2.84, 2.85, 2.85]}, "guest_Voronoi_volume_A3": 13.0, "largest_move_of_the_host_A": 0.04, "guest_Bader_charge_e": 0.68, "segregation_energy_eV": -0.45}}, {"form": "in place of Cu, 0.9 Å from the plane", "such_places_per_nm2": 4.17, "r²SCAN": {"site_without_the_guest": {"neighbours": "1 N at a mean 1.93 Å and 8 Cu at a mean 2.63 Å", "Voronoi_volume_A3": 13.0}, "guest_to_neighbours_A": {"N": [1.93], "Cu": [2.43, 2.48, 2.56, 2.59, 2.69, 2.81, 2.82, 3.01]}, "guest_Voronoi_volume_A3": 13.5, "largest_move_of_the_host_A": 0.15, "guest_Bader_charge_e": 0.57, "segregation_energy_eV": -0.42}}, {"form": "in place of Cu, 0.9 Å from the plane", "such_places_per_nm2": 4.17, "r²SCAN": {"site_without_the_guest": {"neighbours": "1 N at a mean 1.98 Å and 7 Cu at a mean 2.54 Å", "Voronoi_volume_A3": 12.8}, "guest_to_neighbours_A": {"N": [1.98], "Cu": [2.44, 2.51, 2.53, 2.53, 2.55, 2.69, 2.8]}, "guest_Voronoi_volume_A3": 13.2, "largest_move_of_the_host_A": 0.11, "guest_Bader_charge_e": 0.56, "segregation_energy_eV": -0.38}}, {"form": "interstitial, 0.8 Å from the plane", "such_places_per_nm2": 4.17, "r²SCAN": {"nearest_site_of_the_clean_cell_A": 1.53, "guest_to_neighbours_A": {"N": [2.23, 2.38], "Cu": [2.39, 2.48, 2.52, 2.52, 2.56, 2.56, 2.6, 2.74], "Al": [2.69, 3.1, 3.23]}, "guest_Voronoi_volume_A3": 12.0, "largest_move_of_the_host_A": 0.92, "guest_Bader_charge_e": 0.58, "segregation_energy_eV": -0.13}}, {"form": "in place of Cu, 2.9 Å from the plane (the tightest site)", "such_places_per_nm2": 1.39, "r²SCAN": {"site_without_the_guest": {"neighbours": "12 Cu at a mean 2.52 Å", "Voronoi_volume_A3": 11.3}, "guest_to_neighbours_A": {"Cu": [2.51, 2.51, 2.51, 2.51, 2.51, 2.52, 2.58, 2.58, 2.58, 2.59, 2.59, 2.59]}, "guest_Voronoi_volume_A3": 11.7, "largest_move_of_the_host_A": 0.1, "guest_Bader_charge_e": 0.21, "segregation_energy_eV": -0.06}}], "lowest_form": {"segregation_energy_eV": {"r²SCAN": -0.54, "RPBE": -0.51}, "agreement": "The methods agree on the sign. In r²SCAN and RPBE the interface binds the guest. They span 0.03 eV, or 6% of the largest."}, "cohesion": {"method": "The cell is parted between its two materials by 13 Å of vacuum, with a dipole correction, and relaxed. The change in the work of separation is the guest's energy on the faces less that in its lowest form at the interface (Rice and Wang's measure), so a positive one strengthens it and a negative one embrittles it. This is ideal brittle parting, with no plasticity, and it matters only as far as the guest gathers there. r²SCAN relaxed 13 of the potential's forms on the faces. Some places that would also draw an added Cu atom out of the perfect crystal aren't counted for an added guest. The two materials stay joined at the cell's second interface.", "lab_check": "This sort missed its lab check, of the sign of a guest's effect on adhesion. With the guest in the lowest form that counted on either face, r²SCAN (in some cases r²SCAN+rVV10) had the right sign in 12 of 13 cases where it lowers a measured adhesion, and in 6 of 11 where it raises one (3 of 11 before we found values on oxides' faces unsound, and stopped counting them). With the guest kept on the wire's face those were 9 of 13 and 9 of 11. Most of the measurements are loose, and a bare face can be far more reactive than a real one.", "doubts": ["Some of these results are doubtful; see the notes after them."], "with_the_guest_on_the_face_of_the_wire": {"form": "in place of Cu, in the outermost plane of the face of Cu", "r²SCAN": {"site_without_the_guest": {"neighbours": "6 Cu at a mean 2.53 Å"}, "guest_to_neighbours_A": {"Cu": [2.49, 2.49, 2.49, 2.69, 2.7, 2.7]}, "largest_move_of_the_host_A": 0.14, "guest_Bader_charge_e": 0.13, "change_in_work_function_eV": 0.06, "segregation_energy_eV": -0.35}, "change_in_work_of_separation_eV_per_guest": {"r²SCAN": 0.19, "RPBE": 0.2}}, "with_the_guest_on_the_face_of_the_other_material": {"form": "added, 1.2 Å beyond the outermost plane of the face of AlN", "r²SCAN": {"guest_to_neighbours_A": {"N": [2.02, 2.02, 2.06], "Al": [2.53, 2.55, 2.55]}, "largest_move_of_the_host_A": 0.26, "guest_Bader_charge_e": 1.06, "change_in_work_function_eV": -0.9}}, "notes_on_the_results": {"doubts": ["In r²SCAN, PBEsol and RPBE, on the faces, the cell without the guest is magnetic, and the guest can change its moments.", "The clean Cu parts more easily within itself, so this isn't where the joint would break, and its own atoms may also gain by staying on the other face.", "So its faces are metastable, and the value of a guest that disturbs them is unsure by up to about 1.5 eV."]}}, "structure": {"about": "The lowest form at the interface, relaxed in r²SCAN, in Å, from the guest outwards. The interface is normal to z.", "cell": [[8.849, 2.19, 0.0], [-6.321, 6.569, 0.0], [0.0, 0.0, 24.717]], "atoms": "Zn 0.00 0.00 0.00; N 0.06 0.25 1.90; Cu 0.03 1.31 -2.01; Cu -1.22 -0.96 -1.95; Cu 1.29 -0.93 -1.98; Cu -2.71 -0.40 -0.01; Cu -1.04 -2.56 -0.01; Cu 0.18 2.90 0.01; Al 0.48 -1.46 2.47; Cu 2.46 -1.77 0.01; Al -1.62 0.76 2.46; Al 1.34 1.46 2.43; N -0.80 -2.65 1.89; Cu -2.48 1.18 -1.98; Cu 2.52 1.25 -1.98; Cu -2.31 2.58 0.01; N 2.17 -1.91 1.91; N -2.88 -0.45 1.89; N 3.03 1.02 1.82; Cu 3.68 0.54 0.01; N -2.06 2.46 1.92; Cu 0.13 -3.15 -2.02; Cu 2.60 2.70 0.12; N 0.90 3.15 1.83; Cu 0.05 -0.21 -4.05; Al -2.48 -2.15 2.46; Cu -1.19 3.47 -1.99; Cu 1.37 3.48 -1.99; Al 3.43 -0.70 2.47; Cu 3.81 -0.96 -1.99; Cu -3.79 -1.02 -2.03; Cu -2.43 -3.13 -2.00; Al -0.79 3.67 2.47; Cu 2.61 -3.19 -1.99; N 0.48 -1.44 4.38; Cu -1.23 1.97 -4.07; Cu 1.31 1.98 -4.06; N -1.62 0.76 4.37; Cu -2.48 -0.24 -4.05; N 1.33 1.48 4.35; Cu 2.58 -0.21 -4.05; Cu -1.19 -2.41 -4.06; Cu 1.34 -2.40 -4.07; Al 0.06 0.27 4.96; Al -4.56 0.05 2.42; Cu 5.15 -1.47 0.01; Al -3.74 2.95 2.46; N -2.48 -2.16 4.37; Cu -4.98 1.17 -1.97; Cu -4.95 2.55 0.02; N 5.12 -1.20 1.92; N 3.43 -0.70 4.37; N -5.03 1.75 1.82; Al -0.79 -2.66 4.96; Al 2.17 -1.92 4.97; Al -2.89 -0.45 4.96; N -0.78 3.67 4.38; Cu -3.74 1.96 -4.05; Al 3.01 1.01 4.96; Al -2.05 2.46 4.97; Al 0.90 3.18 4.96; Cu 3.85 -2.41 -4.07; Cu -1.21 0.51 -6.12; Cu 1.32 0.51 -6.12; N -4.58 0.04 4.35; Cu 0.05 -1.68 -6.13; Cu -5.01 -0.23 -4.07; N -3.74 2.94 4.37; Cu 5.11 -0.25 -4.08; Cu 0.05 2.69 -6.12; Cu -2.47 -1.68 -6.13; Cu 2.59 -1.67 -6.12; N 0.06 0.27 6.87; Cu -2.48 2.70 -6.12; Cu 2.58 2.70 -6.12; Cu -3.73 0.51 -6.12; Al 5.12 -1.19 4.97; Cu 3.85 0.51 -6.12; Al -5.01 1.73 4.96; Cu -1.21 -3.87 -6.12; N -0.79 -2.65 6.87; N 2.17 -1.92 6.88; N -2.89 -0.45 6.87; Al -6.72 2.22 2.43; N 3.01 1.00 6.87; N -2.05 2.46 6.88; Al 0.48 -1.44 7.47; N 0.90 3.19 6.87; Al -1.62 0.76 7.47; Cu -6.25 1.97 -4.07; Al 1.32 1.48 7.48; Cu 6.38 -2.42 -4.06; Al -2.47 -2.16 7.47; Cu 5.12 -1.68 -6.13; Al 3.43 -0.70 7.48; N -6.70 2.21 4.35; Cu 0.06 1.23 -8.19; Cu 1.31 -0.95 -8.19; Cu -5.00 2.70 -6.12; Cu -1.21 -0.95 -8.22; Al -0.78 3.68 7.48; Cu -2.47 1.23 -8.19; N 5.11 -1.19 6.88; Cu 2.59 1.24 -8.18; N -5.00 1.73 6.87; Al -4.58 0.03 7.47; Cu 0.05 -3.14 -8.19; Al -3.74 2.94 7.48; Cu -1.20 3.42 -8.18; Cu 1.32 3.43 -8.18; Cu -3.73 -0.94 -8.19; Cu 3.85 -0.94 -8.17; Cu 2.58 -3.14 -8.17; N 0.47 -1.44 9.38; N -1.62 0.76 9.38; N 1.32 1.49 9.39; Cu -5.00 1.24 -8.17; N -2.47 -2.15 9.38; N 3.42 -0.70 9.39; Al 0.07 0.26 10.02; N -0.78 3.69 9.39; Al -6.69 2.22 7.48; Cu 0.06 -0.21 -10.29; Al -0.80 -2.65 10.02; Al 2.15 -1.93 10.01; Cu 6.38 -0.94 -8.19; Al -2.89 -0.45 10.02; N -4.58 0.03 9.39; Cu -1.21 1.96 -10.24; Al -2.03 2.46 10.01; Cu 1.33 1.98 -10.24; Al 3.00 1.01 10.04; N -3.73 2.94 9.39; Cu 2.59 -0.20 -10.22; Al 0.91 3.19 10.04; Cu -2.48 -0.22 -10.29; Cu 1.32 -2.40 -10.23; Cu -1.20 -2.41 -10.29; Cu -3.75 1.96 -10.22; Cu 3.85 -2.41 -10.19; Al 5.11 -1.17 10.01; Al -5.00 1.72 10.04; Cu -5.00 -0.21 -10.24; Cu 5.12 -0.21 -10.24; N -6.68 2.22 9.39; Cu -6.26 1.96 -10.24; Cu 6.39 -2.42 -10.22; Cu -1.23 0.52 12.32; Cu 0.08 -1.66 12.32; Cu 1.34 0.52 -12.36; Cu 0.04 2.69 -12.30; Cu 2.60 -1.67 -12.24; Cu -2.46 -1.70 12.32; Cu -2.48 2.71 -12.24; Cu 2.59 2.70 12.34; Cu 3.87 0.51 -12.30; Cu -3.75 0.53 -12.36; Cu -1.21 -3.88 -12.36; Cu 5.12 -1.69 -12.24; Cu -5.00 2.73 -12.30"}, "notes_on_the_results": {"doubts": ["In PBEsol, at the interface, there's no value. Another form or spin state lies over 0.05 eV below r²SCAN's lowest there, in that method."]}, "run_times": ["relaxations with the learned potential PET-MAD, which propose the guest's sites, 3 runs (108 to 160 atoms): 167 to 663 s each on 16 vCPUs (AMD EPYC).", "r²SCAN relaxation, 15 runs (108 to 161 atoms): 95 to 1,563 s each on 8 vCPUs (AMD EPYC, AMD EPYC 9755, Intel Xeon).", "r²SCAN single point, with a search for lower electronic states, in the DFT code, 3 runs (108 to 160 atoms): 36 to 134 s each on one H200.", "PBEsol stresses of the perfect crystal, for its lattice, in the DFT code (1 atoms): 4 s on 16 vCPUs (AMD EPYC).", "PBEsol single point, with a search for lower electronic states, in the DFT code, 4 runs (108 to 160 atoms): 22 to 120 s each on one H200.", "RPBE stresses of the perfect crystal, for its lattice, in the DFT code (1 atoms): 5 s on 16 vCPUs (AMD EPYC).", "RPBE single point, with a search for lower electronic states, in the DFT code, 3 runs (108 to 160 atoms): 23 to 138 s each on one H200.", "RPBE single point, with a search for lower electronic states, in the DFT code, 6 runs (108 to 161 atoms): 28 to 131 s each on one H100.", "r²SCAN single point, with a search for lower electronic states, in the DFT code, 7 runs (160 to 161 atoms): 581 to 2,298 s each on 16 vCPUs (AMD EPYC, Intel Xeon).", "PBEsol single point, with a search for lower electronic states, in the DFT code, 5 runs (160 to 161 atoms): 30 to 101 s each on one H100.", "r²SCAN relaxation (160 atoms): 32 s on one H200.", "r²SCAN relaxation, 22 runs (160 to 161 atoms): 25 to 67 s each on one H100.", "r²SCAN single point, with a search for lower electronic states, in the DFT code, 4 runs (160 to 161 atoms): 118 to 152 s each on one H100."]}